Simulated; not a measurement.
{"material": "P6₃/mmc Pr(0001) on Fm-3m Ir(111)", "family": "joints between two conductors", "design": {"substrate": "Ir", "film": "Pr", "fit": 1}, "method": "One abrupt interface between two stoichiometric slabs in vacuum, at 0 K, with the film strained to the substrate. Indices are on the axes of each space group's standard setting. Each crystal was relaxed beforehand in r²SCAN+rVV10 in VASP. The learned potential PET-MAD ranked its faces and endings, and with D3 chose the arrangement, and but for magnetic metals and some other magnets set the film's thinning and inner displacements and each slab's far face, which DFT holds as they are. r²SCAN+rVV10 in our DFT code (PAW, 480 eV, dipole correction) relaxed up to 6 Å on each side of the interface, and the same atoms of each slab alone, for up to three pairs of endings. The values are those of the pair with the highest work of separation less the cost of its two cuts, which is the potential's less what the bare slabs gain in DFT.", "check_against_measurements": {"summary": "The works were compared with published values for 30 pairs. The 6 pairs of solid elements, whose values rest on estimated surface energies, were 0.27 J/m² off (root mean square), but the 24 of a metal on a carbide, nitride or boride, mostly measured as liquid drops and then raised by 28% (the median by which the solid metals' calculated surface energies exceed their liquids' measured surface tensions), were 1.3 J/m² too high on average, and their differences hardly beat predicting none (1.15 against 1.26 J/m²). The work functions of 41 faces, nearly all of elements, were 0.31 eV off, and 0.11 eV too low on average. Works between other compounds, and the distance, are unchecked. About a fifth of the library was added after this comparison: most of its magnets, ordered alloys and semimetals, every crystal of over 24 atoms, and those with Pr, Nd or a noble gas.", "properties": {"work of separation": {"bar": "missed, with an error in a change of 1.18 J/m², against a bar of 0.45 and 1.44 for predicting no change", "least_change_taken_as_resolved": "1.45 J/m²"}, "contact potential": {"bar": "missed, with an error in a change of 0.41 eV, against a bar of 0.30 and 0.82 for predicting no change", "least_change_taken_as_resolved": "0.45 eV"}}}, "warnings": ["The 4f electrons of Pr are held in the core, as for a trivalent atom, by pslibrary's PAW files with an added f projector that was set by agreement with VASP.", "Nothing tests how far the two crystals would react in time, or whether this interface could be grown. Other faces, endings or oxygen contents can give very different values."], "caution": "Some of these results are doubtful; see the notes after them.", "substrate": {"formula": "Ir", "space_group": "Fm-3m", "lattice_lengths_A": [3.833, 3.833, 3.833], "face": "(111)", "cells_in_the_ending": 1, "outer_planes_before_relaxing": "Ir, Ir at 2.2 Å", "bare_work_function_eV": 5.63}, "film": {"formula": "Pr", "space_group": "P6_3/mmc", "lattice_lengths_A": [3.727, 3.727, 11.948], "face": "(0001)", "cells_in_the_ending": 1, "outer_planes_before_relaxing": "Pr, Pr at 3.0 Å", "note": "The lattice lengths are the unstrained crystal's, and the bare levels the strained film's.", "bare_work_function_eV": 3.39}, "fit": "7 cells of Pr(0001) on 13 of Ir(111), with [1-540] along [3-41], in 82.7 Å² and 106 atoms; the film is strained by −0.9% and −0.9% in the plane and +1.3% along its normal", "values": {"work_of_separation_J_per_m2": 4.22, "shortest_distance_across_A": 2.72, "contact_potential_eV": -2.24}, "standard_errors": {}, "definitions": {"work_of_separation_J_per_m2": "The energy to part the interface into two relaxed slabs, with the film still strained.", "shortest_distance_across_A": "The shortest distance between an atom of the substrate and one of the film.", "contact_potential_eV": "The film's work function less the substrate's, on the bare faces that join."}, "search": ["the learned potential PET-MAD, with D3's dispersion, relaxed 32 placings, and has a work of separation of 4.23 J/m² for this one", "Pr ends, before relaxing and in one cell of its face, in Pr, Pr at 3.0 Å", "the potential has no spin, and was given La in place of Pr"], "other_endings": [], "bonding": "shortest distance across 2.72 Å (Pr–Ir, the film's atom first); contacts within 1.17 times their covalent radii and 0.7 Å of both atoms' shortest: Pr–Ir 25.4 per nm² at 2.72–3.43 Å", "structure": {"cell_A": [[-2.71, 9.388, 0.0], [-6.775, -7.041, 0.0], [0.0, 0.0, 35.84]], "symbols": "Ir Ir Ir Ir Ir Ir Ir Ir Ir Ir Ir Ir Ir Ir Ir Ir Ir Ir Ir Ir Ir Ir Ir Ir Ir Ir Ir Ir Ir Ir Ir Ir Ir Ir Ir Ir Ir Ir Ir Ir Ir Ir Ir Ir Ir Ir Ir Ir Ir Ir Ir Ir Ir Ir Ir Ir Ir Ir Ir Ir Ir Ir Ir Ir Ir Ir Ir Ir Ir Ir Ir Ir Ir Ir Ir Ir Ir Ir Pr Pr Pr Pr Pr Pr Pr Pr Pr Pr Pr Pr Pr Pr Pr Pr Pr Pr Pr Pr Pr Pr Pr Pr Pr Pr Pr Pr", "substrate_atoms": 78, "positions_from_the_learned_potential_A": [[-4.06, -3.91, 6.81], [-5.42, -3.13, 8.98], [-5.42, -4.69, 11.18], [-4.06, -3.91, 13.42], [-5.41, -3.12, 15.65], [-5.42, -4.74, 17.88], [-5.42, -1.57, 6.81], [-6.77, -0.78, 8.98], [-6.78, -2.35, 11.18], [-5.41, -1.57, 13.42], [-6.76, -0.8, 15.59], [-6.81, -2.34, 17.9], [-6.77, 0.78, 6.81], [-8.13, 1.56, 8.98], [-8.13, 0.0, 11.18], [-6.76, 0.78, 13.4], [-8.12, 1.56, 15.52], [-8.14, 0.01, 17.71], [-2.71, -1.57, 6.81], [-4.06, -0.78, 8.98], [-4.07, -2.35, 11.18], [-2.73, -1.56, 13.41], [-4.07, -0.78, 15.65], [-4.05, -2.33, 17.94], [-4.06, 0.78, 6.81], [-5.42, 1.56, 8.98], [-5.42, 0.0, 11.18], [-4.06, 0.79, 13.42], [-5.41, 1.55, 15.62], [-5.43, 0.02, 17.93], [-5.42, 3.13, 6.81], [-6.77, 3.91, 8.98], [-6.78, 2.35, 11.18], [-5.41, 3.13, 13.42], [-6.76, 3.93, 15.61], [-6.8, 2.33, 17.79], [-1.35, 0.78, 6.81], [-2.71, 1.56, 8.98], [-2.71, 0.0, 11.18], [-1.37, 0.8, 13.41], [-2.72, 1.57, 15.65], [-2.69, 0.01, 17.93], [-2.71, 3.13, 6.81], [-4.06, 3.91, 8.98], [-4.07, 2.35, 11.18], [-2.72, 3.13, 13.43], [-4.07, 3.91, 15.66], [-4.08, 2.35, 17.95], [-4.06, 5.48, 6.81], [-5.42, 6.26, 8.98], [-5.42, 4.69, 11.18], [-4.08, 5.47, 13.41], [-5.44, 6.27, 15.62], [-5.41, 4.69, 17.91], [-8.13, 3.13, 6.81], [-6.77, -5.48, 8.98], [0.0, 0.0, 11.18], [-8.12, 3.15, 13.4], [-6.77, -5.45, 15.57], [-9.47, 2.34, 17.69], [-6.77, -3.91, 6.81], [-1.35, 3.91, 8.98], [-1.36, 2.35, 11.18], [-6.78, -3.9, 13.41], [-1.36, 3.91, 15.63], [-1.34, 2.34, 17.89], [-8.13, -1.57, 6.81], [-2.71, 6.26, 8.98], [-2.71, 4.69, 11.18], [-8.13, -1.58, 13.41], [-2.72, 6.25, 15.55], [-2.71, 4.74, 17.88], [-2.71, 7.82, 6.81], [-1.35, -0.78, 8.98], [-4.07, 7.04, 11.18], [-2.72, 7.82, 13.39], [-1.38, -0.77, 15.56], [-4.03, 7.06, 17.79], [-4.52, 3.36, 29.03], [-6.45, 4.25, 26.22], [-7.98, 2.79, 23.38], [-5.58, -3.29, 20.24], [-6.06, 0.01, 29.03], [-8.0, 0.9, 26.22], [-2.71, 6.5, 23.4], [-0.42, 0.33, 20.21], [-2.39, 0.35, 29.03], [-4.32, 1.24, 26.22], [-5.84, -0.23, 23.17], [-6.14, 3.02, 20.27], [-7.61, -3.34, 29.03], [-2.77, 4.59, 26.22], [-4.29, 3.16, 23.32], [-4.69, 6.38, 20.25], [-3.94, -3.01, 29.03], [-5.87, -2.12, 26.22], [-7.36, -3.57, 23.41], [-7.65, -0.33, 20.22], [-2.97, 6.72, 29.03], [-2.19, -1.78, 26.22], [-3.66, -3.27, 23.3], [-4.05, -0.01, 20.34], [-8.19, 3.03, 29.03], [-0.64, 1.57, 26.22], [-2.16, 0.15, 23.15], [-2.51, 3.31, 20.24]], "relaxed_positions_A": [[-4.06, -3.91, 6.81], [-5.42, -3.13, 8.98], [-5.42, -4.69, 11.18], [-4.06, -3.9, 13.4], [-5.41, -3.12, 15.64], [-5.42, -4.74, 17.82], [-5.42, -1.57, 6.81], [-6.77, -0.78, 8.98], [-6.78, -2.35, 11.18], [-5.41, -1.56, 13.4], [-6.77, -0.79, 15.58], [-6.81, -2.33, 17.86], [-6.77, 0.78, 6.81], [-8.13, 1.56, 8.98], [-8.13, 0.0, 11.18], [-6.75, 0.79, 13.39], [-8.13, 1.57, 15.53], [-8.14, 0.01, 17.71], [-2.71, -1.57, 6.81], [-4.06, -0.78, 8.98], [-4.07, -2.35, 11.18], [-2.71, -1.56, 13.39], [-4.07, -0.78, 15.64], [-4.05, -2.33, 17.87], [-4.06, 0.78, 6.81], [-5.42, 1.56, 8.98], [-5.42, 0.0, 11.18], [-4.05, 0.79, 13.41], [-5.42, 1.56, 15.62], [-5.45, 0.01, 17.85], [-5.42, 3.13, 6.81], [-6.77, 3.91, 8.98], [-6.78, 2.35, 11.18], [-5.41, 3.14, 13.41], [-6.76, 3.92, 15.61], [-6.8, 2.32, 17.78], [-1.35, 0.78, 6.81], [-2.71, 1.56, 8.98], [-2.71, 0.0, 11.18], [-1.36, 0.8, 13.39], [-2.71, 1.57, 15.65], [-2.68, 0.01, 17.86], [-2.71, 3.13, 6.81], [-4.06, 3.91, 8.98], [-4.07, 2.35, 11.18], [-2.71, 3.14, 13.41], [-4.07, 3.92, 15.65], [-4.07, 2.34, 17.89], [-4.06, 5.48, 6.81], [-5.42, 6.26, 8.98], [-5.42, 4.69, 11.18], [-4.07, 5.48, 13.4], [-5.43, 6.27, 15.62], [-5.42, 4.68, 17.88], [-8.13, 3.13, 6.81], [-6.77, -5.48, 8.98], [0.0, 0.0, 11.18], [-8.12, 3.15, 13.39], [-6.77, -5.46, 15.58], [-9.48, 2.34, 17.71], [-6.77, -3.91, 6.81], [-1.35, 3.91, 8.98], [-1.36, 2.35, 11.18], [-6.77, -3.89, 13.4], [-1.36, 3.91, 15.64], [-1.34, 2.34, 17.86], [-8.13, -1.57, 6.81], [-2.71, 6.26, 8.98], [-2.71, 4.69, 11.18], [-8.13, -1.56, 13.39], [-2.72, 6.26, 15.56], [-2.72, 4.73, 17.85], [-2.71, 7.82, 6.81], [-1.35, -0.78, 8.98], [-4.07, 7.04, 11.18], [-2.71, 7.83, 13.38], [-1.36, -0.77, 15.56], [-4.03, 7.06, 17.77], [-4.43, 4.12, 29.27], [-6.37, 5.01, 26.46], [-8.08, 3.84, 23.47], [-5.6, -3.36, 20.32], [-5.98, 0.77, 29.27], [-7.91, 1.66, 26.46], [-2.85, 7.54, 23.41], [-0.42, 0.33, 20.38], [-2.3, 1.11, 29.27], [-4.24, 2.0, 26.46], [-5.95, 0.82, 23.45], [-6.15, 3.02, 20.39], [-7.53, -2.58, 29.27], [-2.69, 5.35, 26.46], [-4.39, 4.19, 23.42], [-4.66, 6.33, 20.38], [-3.85, -2.25, 29.27], [-5.79, -1.36, 26.46], [-7.48, -2.51, 23.43], [-7.75, -0.38, 20.37], [-2.88, 7.48, 29.27], [-2.11, -1.02, 26.46], [-3.81, -2.19, 23.46], [-4.08, -0.01, 20.38], [-8.11, 3.79, 29.27], [-0.56, 2.33, 26.46], [-2.27, 1.16, 23.45], [-2.52, 3.3, 20.37]], "largest_force_eV_per_A": 0.047}, "notes_on_the_results": {"warnings": ["The joined cell has rearranged, moving an atom of Pr in Pr by 2.2 Å, and another search could end elsewhere.", "Alone, the slab of Pr has rearranged, moving an atom of Pr by 2.1 Å, much as in the joined cell. Its bare levels are that slab's, and the work is measured against it."]}, "run_times": ["structure search with the learned potential PET-MAD and D3 (106 atoms): 212 s on 16 vCPUs (Intel Xeon).", "r²SCAN+rVV10 relaxation of a slab in our DFT code, 3 runs (78 to 106 atoms): 69 to 1,060 s each on 16 vCPUs (Intel Xeon).", "r²SCAN+rVV10 single point of a slab in our DFT code, 2 runs (78 to 106 atoms): 121 to 627 s each on 16 vCPUs (Intel Xeon).", "r²SCAN+rVV10 relaxation of a slab in our DFT code (28 atoms): 267 s on 16 vCPUs (Intel Xeon).", "r²SCAN+rVV10 single point of a slab in our DFT code (28 atoms): 159 s on 16 vCPUs (Intel Xeon)."]}